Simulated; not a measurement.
{"formula": "C15H13NO4", "space_group": "P-1", "property": "Bader charges", "method": {"name": "r²SCAN+rVV10, with Bader's analysis of the density", "program": "our DFT code", "known_error": "In our tests on over 100 crystals, our DFT code's and VASP's mean charges of an element differed by 0.01 e in the median, and by about 0.3 e at most, in perchlorates, where our DFT code's match a calculation with all the electrons."}, "notes": ["Sites are numbered by element in the order of the structure's list, and are given only where an element's atoms differ by 0.05 e or more.", "A Bader charge is not an oxidation state: in a salt it's usually smaller, and in an alloy it also counts how the atoms share the space.", "Our own script averages the atoms' charges, and gives any maximum of the density on a bond between two like atoms of a non-metal or metalloid to those atoms.", "The remaining notes are on the crystal's structure and ground state.", "In a crystal of molecules, the gap in r²SCAN+rVV10 was typically 35 to 45% narrower than by G₀W₀ in our tests."], "caution": "The crystal's structure or ground state is in some doubt; see the notes after the results.", "values": {"mean_charges_e": {"C": 0.18, "H": 0.27, "O": -1.23, "N": -1.35}, "charges_of_unlike_sites_e": {"C1": 0.03, "C2": -0.02, "C3": 0.54, "C4": -0.02, "C5": -0.04, "C6": 1.45, "C7": -0.03, "C8": 0.57, "C9": -0.04, "C10": 0.01, "C11": 0.41, "C12": -0.03, "C13": -0.03, "C14": -0.02, "C15": -0.03, "H1": 0.51, "H2": 0.04, "H3": 0.09, "H4": 0.65, "H5": 0.05, "H6": 0.06, "H7": 0.04, "H8": 0.07, "H9": 0.06, "H10": 0.64, "H11": 0.09, "H12": 0.62, "H13": 0.6, "O1": -1.24, "O2": -1.26, "O3": -1.21, "O4": -1.2}, "mean_basin_volumes_Å3": {"C": 10.0, "H": 4.7, "O": 16.5, "N": 14.3}}, "structure": {"cell": {"a": 6.394, "b": 9.963, "c": 10.247, "alpha": 110.79, "beta": 101.95, "gamma": 96.83}, "sites": [["C", "2i", 0.0339, 0.2335, 0.4841], ["C", "2i", -0.0022, 0.7421, 0.6523], ["C", "2i", 0.08, 0.21, 0.1163], ["C", "2i", 0.0706, 0.7082, 0.9153], ["C", "2i", 0.1185, 0.195, 0.249], ["C", "2i", 0.1229, 0.8683, 0.3619], ["C", "2i", 0.1492, 0.6605, 0.6844], ["C", "2i", 0.1396, 0.8407, 0.4927], ["C", "2i", 0.183, 0.6432, 0.8155], ["C", "2i", 0.2388, 0.2864, 0.5931], ["C", "2i", 0.255, 0.262, 0.7221], ["C", "2i", 0.4238, 0.3673, 0.5804], ["C", "2i", 0.3778, 0.5952, 0.1785], ["C", "2i", 0.4467, 0.321, 0.8358], ["C", "2i", 0.3876, 0.5736, 0.3072], ["H", "2i", 0.094, 0.1601, 0.8283], ["H", "2i", 0.1015, 0.6992, 1.0196], ["H", "2i", 0.2349, 0.1319, 0.2749], ["H", "2i", 0.2779, 0.0847, 0.0474], ["H", "2i", 0.2394, 0.6115, 0.6076], ["H", "2i", 0.3, 0.5793, 0.84], ["H", "2i", 0.2314, 0.5442, 0.0891], ["H", "2i", 0.2471, 0.5098, 0.3177], ["H", "2i", 0.4143, 0.3837, 0.4805], ["H", "2i", 0.4408, 0.9474, 0.5658], ["H", "2i", 0.4529, 0.3007, 0.9336], ["H", "2i", 0.365, -0.0519, 0.1761], ["H", "2i", 0.4379, 0.9506, 0.8247], ["O", "2i", 0.184, 0.1465, 0.0152], ["O", "2i", 0.2831, 0.9359, 0.3418], ["O", "2i", 0.3321, 0.8928, 0.5934], ["O", "2i", 0.4263, -0.0167, 0.1118], ["N", "2i", 0.0754, 0.1828, 0.737]], "relaxed_in": "r²SCAN+rVV10", "starting_structure": "a measured one from the Crystallography Open Database"}, "ground_state": {"method": "r²SCAN+rVV10", "program": "our DFT code", "energy_above_hull_meV_per_atom": 165, "magnetic_order": "none"}, "notes_on_the_results": {"notes": ["The remaining notes are on the crystal's structure and ground state.", "The crystal's relaxation moved far from the starting structure.", "Its volume ends 9% smaller and its cell's a ends 8% shorter than in the measured structure from which it began. The calculation leaves out thermal and zero-point expansion."]}, "run_times": {"this_property": ["Our DFT code, r²SCAN+rVV10 single point with Bader charges (66 atoms, 96 k-points): 36 s on 16 vCPUs (AMD EPYC)."]}}